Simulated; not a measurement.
{"title": "an adsorbed MoOCl taking Cl from the terrace, and leaving as MoOCl₂, on Mo(110) with 6 Cl on the cell's terrace", "sort": "a metal adatom's uptake of a ligand, and its desorption", "process": "chemical etching, by neutral molecules or atoms in a vacuum, with no ions, light or solvent", "equation": "*MoOCl + *Cl → MoOCl₂(g)", "notation": "A star marks an atom or group that is bound to the metal, and (g) one molecule in the gas. The adatom is written with every ligand that touches it, whether or not that also touches the terrace.", "surface": "Mo(110), with one Mo adatom as *MoOCl, and 6 further Cl on the terrace in each cell (5.4 per nm²). A learned potential relaxed 240 arrangements, and DFT 3 of the lowest that have just those ligands on the adatom, a further Cl near it and a whole terrace. The lowest that kept those ligands and the terrace in DFT began the search for paths. But the energies count from a form that r²SCAN+rVV10 puts about 0.13 eV lower. It came from a later check, which compared the minima that DFT had already met with any new ones that a learned potential proposed and DFT relaxed, with the further Cl at any distance. Another may be lower still.", "series": [{"series": "A metal's adatom takes a ligand from the terrace and desorbs (the element that it takes: Cl; the atoms of that element that it already has: 1; its other ligands, which are O atoms: 1; the atoms of that element on the cell's terrace: 6)", "what_changes": "the metal and its face", "here": "Mo on Mo(110)"}, {"series": "A metal's adatom takes a ligand from the terrace and desorbs (the metal and its face: Mo on Mo(110); the element that it takes: Cl; its other ligands, which are O atoms: 1; the atoms of that element on the cell's terrace: 6)", "what_changes": "the atoms of that element that it already has", "here": 1}, {"series": "A metal's adatom takes a ligand from the terrace and desorbs (the metal and its face: Mo on Mo(110); the element that it takes: Cl; the atoms of that element that it already has: 1; the atoms of that element on the cell's terrace: 6)", "what_changes": "its other ligands, which are O atoms", "here": 1}, {"series": "A metal's adatom takes a ligand from the terrace and desorbs (the metal and its face: Mo on Mo(110); the element that it takes: Cl; the atoms of that element that it already has: 1; its other ligands, which are O atoms: 1)", "what_changes": "the atoms of that element on the cell's terrace", "here": 6}], "method": {"slab": "The slab was cut from the bulk crystal, with 4 atomic layers. The lowest 2 are held at the bulk's places. For this record DFT relaxed all but the 32 held atoms of the slab's 73 (Mo₆₅OCl₇), in a periodic cell of 10.89 by 10.89 Å at 109° (1.12 nm²) that is 22.5 Å high.", "dft": "Plane-wave PAW DFT, with a cutoff of 540 eV (around which the plane waves fade out), a 3×3 mesh of k-points centred on Γ, Gaussian smearing of 0.2 eV and a dipole correction. Each gas is one molecule in a box, at the same cutoff. Structures were converged on r²SCAN+rVV10's own forces, to 0.03 eV/Å unless a doubt says otherwise, by our optimiser, in which a learned potential only chooses the next point. Each energy is then a single point with a search for lower electronic states, magnetic ones included. The values in rev-vdW-DF2 and RPBE are such single points on r²SCAN+rVV10's structures, and not those methods' own minima or saddles. RPBE has no dispersion term, so can put a state that dispersion binds, as it does a large adsorbed molecule, far too high. The values on a finer k-mesh are single points on the same structures.", "search": "Paths were searched with the potential PET-MAD (PET-MAD-S 1.6, learned from r²SCAN without spin), with D3(BJ) added. From 8 choices of reacting atoms it relaxed 418 poses with the bonds half made, tried to climb from 67 of them to saddles, and drove the bonds from 40 other starts, and found 49 paths, repeats included. The choices were of these sorts: with Cl pulled along the terrace; with Cl pulled off the terrace. 5 of the lowest paths were then tried in DFT. The record gives the lowest, preferring those without side reactions. Each saddle has a negative curvature in DFT, and was followed down on both sides. A lower path, or another reaction altogether, may exist. Beside those counts, a second search from 78 new starts, with another learned potential, offered DFT three further paths. A further search with the first potential set a terrace's Cl down all around the group, and pulled it in from 8 places where it came to rest. That gave no path, or none that looked clearly better, for DFT to follow. The path leaves out a move of over 1 Å on the terrace. So a learned potential tried 245 hops, turns and uptakes, in search of a whole route, with any minima that the terrace's symmetry or an exchange of like atoms relates taken as one. DFT sized 3 routes, by a few steps of relaxation at new minima, and across the proposed modes of new saddles.", "zero_point_terms": "They are harmonic, from the vibrations of 8 atoms at and around the reacting bonds, with all the others held.", "warnings": "The optimiser's points go through the program's interface for dynamics, which can warn of a trajectory's energy whenever the search jumps to an unrelated structure. A real change of electronic state at a given structure shows against its single point, and is then listed as a doubt."}, "known_errors": ["This sort of step hasn't been checked against measurements. In a related check of 14 measured bonds of H, O, Cl and I atoms to metals, r²SCAN+rVV10 overbound by a mean 12% (28% in the four with a halogen), where RPBE erred by 5%.", "In 25 such steps whose site and path were searched again, from other seeds and harder, the barrier moved by a mean 0.09 eV (16%). It fell by 0.1 to 0.2 eV in four, and rose by 0.1 to 0.5 eV in six. ", "Energies are electronic ones, extrapolated to no smearing, with no zero-point, thermal or entropy terms and no spin–orbit coupling. They hold for this slab and coverage, and the slab's size wasn't varied for this case.", "The adatom stands for one that a step edge, an ion or earlier etching has supplied, and the cost of making it isn't included. Real metals often etch through a thicker reacted layer, or as dimers and trimers, which weren't calculated."], "doubts": ["The leaving molecule has an open shell, for which semilocal DFT without spin–orbit coupling is less sure. That bears only on the energies to the gas."], "reacting_bonds": {"mechanism_searched": "The adatom binds one more Cl, which may also stay bound to the terrace. The path ends at the adsorbed MoOCl₂, if that has a minimum, and the desorption is then given only as an energy.", "bonds_to_form": ["Mo65–Cl68"], "bonds_free_to_break_or_stay": ["Mo50–Cl68", "Mo62–Cl68", "Mo51–Cl68"]}, "outcome": "One saddle was found on the path. The step's largest rise is from the surface before the step to the products apart. At the path's end the new ligand is on 1 terrace atom.", "values": [{"quantity": "barrier", "definition": "The energy of the saddle less that of the surface before the step. The path itself starts 0.15 eV above the latter, and no saddle between those two was converged.", "eV": {"r²SCAN+rVV10": 0.49, "rev-vdW-DF2": 0.37, "RPBE": 0.26, "r²SCAN+rVV10 on a finer k-mesh": 0.47}, "agreement": "The slab's 2 methods with dispersion span 0.12 eV, or 24% of r²SCAN+rVV10's value.", "zero_point_term_to_add_eV": {"r²SCAN+rVV10": -0.02}}, {"quantity": "reverse barrier", "definition": "The energy of the saddle less that of the path's end.", "eV": {"r²SCAN+rVV10": 0.11, "rev-vdW-DF2": 0.1, "RPBE": 0.14, "r²SCAN+rVV10 on a finer k-mesh": 0.12}, "agreement": "The slab's 2 methods with dispersion span 0.01 eV, or 9% of r²SCAN+rVV10's value.", "zero_point_term_to_add_eV": {"r²SCAN+rVV10": -0.01}}, {"quantity": "largest rise", "definition": "Each method's own largest rise from one state to a later one, between the reactants and the products, among the states that it calculated. In r²SCAN+rVV10 it's from the surface before the step to the products apart.", "eV": {"r²SCAN+rVV10": 5.08, "rev-vdW-DF2": 4.85, "RPBE": 2.75, "r²SCAN+rVV10 on a finer k-mesh": 5.1}, "agreement": "The slab's 2 methods with dispersion span 0.23 eV, or 5% of r²SCAN+rVV10's value.", "zero_point_term_to_add_eV": {"r²SCAN+rVV10": -0.04}}, {"quantity": "reaction energy", "definition": "The energy of the products apart less that of the surface before the step. It's negative where the step releases energy. The surface after is the lowest of 3 relaxed forms.", "eV": {"r²SCAN+rVV10": 5.08, "rev-vdW-DF2": 4.85, "RPBE": 2.75, "r²SCAN+rVV10 on a finer k-mesh": 5.1}, "agreement": "The slab's 2 methods with dispersion agree on the sign, and span 0.23 eV, or 5% of r²SCAN+rVV10's value. RPBE, without dispersion, has the same sign as r²SCAN+rVV10.", "zero_point_term_to_add_eV": {"r²SCAN+rVV10": -0.04}}, {"quantity": "reaction energy before anything leaves", "definition": "The energy of the path's end less that of the surface before the step. The path's end may not be the adsorbed product's lowest form.", "eV": {"r²SCAN+rVV10": 0.38, "rev-vdW-DF2": 0.27, "RPBE": 0.12, "r²SCAN+rVV10 on a finer k-mesh": 0.35}, "agreement": "The slab's 2 methods with dispersion agree on the sign, and span 0.11 eV, or 29% of r²SCAN+rVV10's value. RPBE, without dispersion, has the same sign as r²SCAN+rVV10.", "zero_point_term_to_add_eV": {"r²SCAN+rVV10": -0.01}}, {"quantity": "desorption energy of what leaves", "definition": "The energy of the products apart less that of the path's end. It includes the surface's relaxation afterwards, and no barrier to it was searched for. The path's end may not be the adsorbed product's lowest form.", "eV": {"r²SCAN+rVV10": 4.7, "rev-vdW-DF2": 4.57, "RPBE": 2.63, "r²SCAN+rVV10 on a finer k-mesh": 4.75}, "agreement": "The slab's 2 methods with dispersion agree on the sign, and span 0.13 eV, or 3% of r²SCAN+rVV10's value. RPBE, without dispersion, has the same sign as r²SCAN+rVV10.", "zero_point_term_to_add_eV": {"r²SCAN+rVV10": -0.03}}, {"quantity": "reaction energy to the lowest adsorbed product found", "definition": "The energy of the lowest adsorbed product found, less that of the surface before the step. It came from a later check, which compared the minima that DFT had already met with any new ones that a learned potential proposed and DFT relaxed. No path to it is given. In it the adatom is on 4 terrace atoms, and has O at 2.12 Å (on 3 terrace atoms), Cl at 2.38 Å (on 1 terrace atom) and Cl at 2.59 Å (on 2 terrace atoms).", "eV": {"r²SCAN+rVV10": 0.22, "rev-vdW-DF2": 0.17, "RPBE": 0.08, "r²SCAN+rVV10 on a finer k-mesh": 0.19}, "agreement": "The slab's 2 methods with dispersion agree on the sign, and span 0.05 eV, or 23% of r²SCAN+rVV10's value. RPBE, without dispersion, has the same sign as r²SCAN+rVV10."}, {"quantity": "desorption energy from the lowest adsorbed product found", "definition": "The energy of the products apart less that of this adsorbed product. No barrier to it was searched for.", "eV": {"r²SCAN+rVV10": 4.87, "rev-vdW-DF2": 4.67, "RPBE": 2.67, "r²SCAN+rVV10 on a finer k-mesh": 4.91}, "agreement": "The slab's 2 methods with dispersion agree on the sign, and span 0.20 eV, or 4% of r²SCAN+rVV10's value. RPBE, without dispersion, has the same sign as r²SCAN+rVV10."}], "rate_constants": {"about": "log₁₀ of rates in s⁻¹ over one saddle at one site, by harmonic transition-state theory. Each takes its method's energies, and r²SCAN+rVV10's quantum vibrations of the atoms that the zero-point terms cover, with those under 50 cm⁻¹ raised to that. The spread is that of the methods with dispersion. It isn't the whole error, since tunnelling, other paths, anharmonic motion and the other atoms' entropy are left out. None is given where a barrier is too low for the theory, or from a molecule that the method binds by under 3kT. They haven't been checked against measurements, and aren't rates of growth or etching.", "tables": [{"of": "From the surface before the step over the saddle. The products lie above this saddle, so the whole step can be far slower.", "rates": [{"celsius": 25, "log10_per_second": {"r²SCAN+rVV10": 4.8, "rev-vdW-DF2": 6.7, "RPBE": 8.6}, "spread_in_decades": 1.9}, {"celsius": 250, "log10_per_second": {"r²SCAN+rVV10": 8.4, "rev-vdW-DF2": 9.5, "RPBE": 10.5}, "spread_in_decades": 1.1}, {"celsius": 600, "log10_per_second": {"r²SCAN+rVV10": 10.2, "rev-vdW-DF2": 10.9, "RPBE": 11.5}, "spread_in_decades": 0.7}]}, {"of": "Backwards from the path's end over the saddle.", "rates": [{"celsius": 25, "log10_per_second": {"r²SCAN+rVV10": 10.7, "rev-vdW-DF2": 10.8, "RPBE": 10.1}, "spread_in_decades": 0.1}, {"celsius": 250, "log10_per_second": {"r²SCAN+rVV10": 11.5, "rev-vdW-DF2": 11.6, "RPBE": 11.2}, "spread_in_decades": 0.1}, {"celsius": 600, "log10_per_second": {"r²SCAN+rVV10": 11.9, "rev-vdW-DF2": 11.9, "RPBE": 11.7}, "spread_in_decades": 0.0}]}]}, "notes": ["Where two minima follow each other on the path, the saddle between them wasn't located. They can differ in conformation or in bonding.", "In the surface after the step the other adsorbed Cl atoms are in the lowest arrangement that was relaxed for this record, so the energies to the gas include their rearranging."], "states": {"about": "All of these are r²SCAN+rVV10's, unless a key names another method. An atom's number is its place in the cell, and a bonded neighbour is any atom within about 1.3 times the sum of the covalent radii, which at a saddle can be a mere contact. Energies count from the surface before the step, with any arriving gas far away. An imaginary wavenumber is from DFT's curvature along a direction that the optimiser's model gave, so its size is a lower limit. Atoms' moments are Hirshfeld's. Where a molecule has no bound empty level, its LUMO is a state of its box. A d band's centre is taken from 10 eV below the Fermi level to 5 eV above. The dipole is the whole cell's, and is positive where its positive end is on top.", "in_order": [{"state": "the surface before the step", "is": "a minimum", "energy_eV": 0.0, "lengths_Å": {"Mo65–Cl68": 4.16, "Mo50–Cl68": 2.53, "Mo62–Cl68": 2.57, "Mo51–Cl68": 2.57}, "bonded_neighbours_Å": {"Mo50": "O66 2.11, Cl68 2.53, 11 Mo at 2.62 to 3.21", "Mo51": "Cl68 2.57, 10 Mo at 2.58 to 3.15", "Mo62": "Cl68 2.57, Cl69 2.61, 10 Mo at 2.62 to 3.18", "Mo65": "O66 2.10, Cl67 2.37, Mo54 2.42, Mo49 2.48, Mo53 2.71, Mo50 2.99", "Cl68": "Mo50 2.53, Mo62 2.57, Mo51 2.57"}, "bader_charges_e": {"Mo50": 0.5, "Mo51": 0.17, "Mo62": 0.26, "Mo65": 0.54, "Cl68": -0.61}, "work_function_eV": 4.39, "d_band_centres_from_the_fermi_level_eV": {"Mo50": -0.56, "Mo51": -0.53, "Mo62": -0.62, "Mo65": -0.24}, "dipole_e_Å": 0.24}, {"state": "the path's start", "is": "a minimum", "energy_eV": 0.15, "lengths_Å": {"Mo65–Cl68": 4.07, "Mo50–Cl68": 2.49, "Mo62–Cl68": 2.53, "Mo51–Cl68": 2.6}, "other_bonds_since_the_reactants": "Mo51–Cl70 and Mo56–Cl70 formed, and Mo63–Cl70 and Mo64–Cl70 parted"}, {"state": "intermediate 1", "is": "a minimum", "energy_eV": 0.17, "lengths_Å": {"Mo65–Cl68": 3.96, "Mo50–Cl68": 2.46, "Mo62–Cl68": 2.53, "Mo51–Cl68": 2.68}, "other_bonds_since_the_reactants": "Mo51–Cl70 formed, and Mo64–Cl70 parted"}, {"state": "the saddle", "is": "a saddle", "energy_eV": 0.49, "lengths_Å": {"Mo65–Cl68": 2.87, "Mo50–Cl68": 2.51, "Mo62–Cl68": 2.98, "Mo51–Cl68": 3.9}, "angles_deg": {"Mo50–Cl68–Mo65": 64, "Mo62–Cl68–Mo65": 116, "Mo51–Cl68–Mo65": 95}, "imaginary_wavenumber_per_cm": 117, "bonded_neighbours_Å": {"Mo50": "O66 2.14, Cl68 2.51, 11 Mo at 2.56 to 3.23", "Mo51": "Cl70 2.49, 10 Mo at 2.60 to 3.17", "Mo62": "10 Mo at 2.56 to 3.19, Cl69 2.67, Cl68 2.98", "Mo65": "O66 2.09, Cl67 2.37, Cl68 2.87, Mo54 2.43, Mo49 2.50, Mo53 2.86, Mo50 2.89", "Cl68": "Mo50 2.51, Mo65 2.87, Mo62 2.98"}, "bader_charges_e": {"Mo50": 0.49, "Mo51": 0.2, "Mo62": 0.21, "Mo65": 0.68, "Cl68": -0.63}, "work_function_eV": 4.62, "dipole_e_Å": 0.1, "other_bonds_since_the_reactants": "Mo51–Cl70 formed, and Mo64–Cl70 parted"}, {"state": "the path's end", "is": "a minimum", "energy_eV": 0.38, "lengths_Å": {"Mo65–Cl68": 2.48, "Mo50–Cl68": 2.64, "Mo62–Cl68": 3.55, "Mo51–Cl68": 4.27}, "bonded_neighbours_Å": {"Mo50": "O66 2.16, 11 Mo at 2.57 to 3.26, Cl68 2.64", "Mo51": "Cl70 2.49, 10 Mo at 2.60 to 3.15", "Mo62": "10 Mo at 2.57 to 3.15, Cl69 2.60", "Mo65": "O66 2.12, Cl67 2.36, Cl68 2.48, Mo54 2.45, Mo49 2.55, Mo53 2.88, Mo50 2.91", "Cl68": "Mo65 2.48, Mo50 2.64"}, "bader_charges_e": {"Mo50": 0.46, "Mo51": 0.2, "Mo62": 0.16, "Mo65": 0.77, "Cl68": -0.61}, "work_function_eV": 4.65, "dipole_e_Å": 0.08, "other_bonds_since_the_reactants": "Mo51–Cl70 formed, and Mo64–Cl70 parted"}, {"state": "the surface after the step", "is": "a minimum", "bonded_neighbours_Å": {"Mo50": "10 Mo at 2.61 to 3.15", "Mo51": "10 Mo at 2.61 to 3.14", "Mo62": "Cl72 2.57, 10 Mo at 2.62 to 3.15"}, "bader_charges_e": {"Mo50": 0.0, "Mo51": 0.01, "Mo62": 0.12}, "work_function_eV": 4.49, "dipole_e_Å": 0.19}, {"state": "the leaving gas", "is": "a molecule of MoOCl₂", "lengths_Å": {"Mo65–Cl68": 2.27}, "bonded_neighbours_Å": {"Mo65": "O66 1.66, Cl67 2.27, Cl68 2.27", "Cl68": "Mo65 2.27"}, "bader_charges_e": {"Mo65": 1.86, "Cl68": -0.55}, "moments_muB": {"molecule": 2.0, "Mo65": 1.88}, "homo_lumo_gap_eV": {"r²SCAN+rVV10": 1.97}}]}, "structures": {"about": "Positions in Å of the reacting groups and the atoms that hold them, with the vacuum along +z. The minima and saddles are r²SCAN+rVV10's. The slab is periodic in its plane, so two bonded atoms may be printed a cell apart.", "the path's start": "Mo49 3.66 5.21 12.63; Mo50 2.72 7.72 12.73; Mo51 1.64 10.29 12.70; Mo53 6.39 5.08 12.71; Mo54 5.57 7.69 12.53; Mo55 4.60 10.18 12.68; Mo62 0.08 7.62 12.68; Mo65 4.82 6.44 14.45; O66 4.27 8.42 13.97; Cl67 6.40 4.90 15.30; Cl68 1.37 8.58 14.64", "the saddle": "Mo49 3.64 5.14 12.59; Mo50 2.63 7.73 12.70; Mo51 1.78 10.27 12.56; Mo53 6.34 5.08 12.72; Mo54 5.55 7.67 12.55; Mo55 4.54 10.24 12.69; Mo62 0.07 7.60 12.69; Mo65 4.57 6.51 14.46; O66 4.22 8.50 13.91; Cl67 6.11 4.93 15.30; Cl68 1.86 7.27 15.05", "the path's end": "Mo49 3.65 5.14 12.60; Mo50 2.62 7.70 12.76; Mo51 1.78 10.25 12.57; Mo53 6.35 5.09 12.71; Mo54 5.56 7.68 12.55; Mo55 4.55 10.25 12.69; Mo62 0.06 7.61 12.61; Mo65 4.62 6.52 14.50; O66 4.25 8.53 13.91; Cl67 6.24 5.00 15.29; Cl68 2.32 6.99 15.28"}, "run_times": ["search for an adatom's site with the learned potential PET-MAD and D3(BJ), 2 runs (73 atoms): 547 to 748 s each on 16 vCPUs (AMD EPYC, Intel Xeon).", "r²SCAN+rVV10 relaxation, with the learned potential PET-MAD choosing the steps, 12 runs (69 to 73 atoms): 136 to 1,110 s each on 16 vCPUs (AMD EPYC, AMD EPYC 9755, Intel Xeon).", "r²SCAN+rVV10 single point, with a search for lower electronic states, 16 runs (69 to 73 atoms): 482 to 5,114 s each on 16 vCPUs (AMD EPYC, AMD EPYC 9755, AMD EPYC 9R45, Intel Xeon, Intel Xeon 6975P-C).", "r²SCAN+rVV10 relaxations of a molecule in the DFT code, from several shapes and spins (4 atoms): 1,025 s on 8 vCPUs (Intel Xeon).", "starts for a second search with the learned potential PET-MAD and D3(BJ), 2 runs (73 atoms): 180 to 345 s each on 8 vCPUs (AMD EPYC, Intel Xeon).", "searches for saddles and their ends with a learned potential, and not DFT, 9 runs (73 atoms): 16 to 103 s each on one shared H100.", "single points on a second search's paths with the learned potential PET-MAD and D3(BJ), 2 runs (73 atoms): 66 to 99 s each on 4 vCPUs (AMD EPYC, Intel Xeon).", "search for the step's paths with the learned potential PET-MAD and D3(BJ), 2 runs (73 atoms): 1,848 to 2,105 s each on 16 vCPUs (AMD EPYC, Intel Xeon).", "r²SCAN+rVV10 search for saddles and their ends in the DFT code, with the learned potential PET-MAD choosing the steps (73 atoms): 8,911 s on 16 vCPUs (AMD EPYC).", "relaxations with the learned potential PET-MAD and D3(BJ) (69 atoms): 361 s on 8 vCPUs (AMD EPYC).", "r²SCAN+rVV10 relaxation of a molecule in the DFT code, with the learned potential PET-MAD choosing the steps, 2 runs (4 atoms): 99 to 317 s each on 8 vCPUs (AMD EPYC, Intel Xeon).", "r²SCAN+rVV10 single point of a molecule in the DFT code, with a search for lower electronic states, 3 runs (4 atoms): 64 to 209 s each on 8 vCPUs (AMD EPYC, Intel Xeon).", "rev-vdW-DF2 single point of a molecule in the DFT code, with a search for lower electronic states (4 atoms): 80 s on 8 vCPUs (Intel Xeon).", "RPBE single point of a molecule in the DFT code, with a search for lower electronic states (4 atoms): 67 s on 8 vCPUs (Intel Xeon).", "rev-vdW-DF2 single point, with a search for lower electronic states, 2 runs (73 atoms): 584 to 630 s each on 16 vCPUs (AMD EPYC 9755).", "RPBE single point, with a search for lower electronic states, 2 runs (73 atoms): 546 to 605 s each on 16 vCPUs (AMD EPYC 9755).", "r²SCAN+rVV10 single point, with a search for lower electronic states, 2 runs (73 atoms): 1,281 to 1,291 s each on 32 vCPUs (AMD EPYC 9755).", "rev-vdW-DF2 single points on 3 structures in the DFT code, with a search for lower electronic states (73 atoms): 957 s on 16 vCPUs (AMD EPYC).", "RPBE single points on 3 structures in the DFT code, with a search for lower electronic states (73 atoms): 1,404 s on 16 vCPUs (AMD EPYC).", "r²SCAN+rVV10 single points on 3 structures in the DFT code, with a search for lower electronic states (73 atoms): 1,930 s on 32 vCPUs (AMD EPYC).", "r²SCAN+rVV10 force constants by finite differences in the DFT code, 4 runs (69 to 73 atoms): 850 to 3,066 s each on 16 vCPUs (AMD EPYC, AMD EPYC 9755).", "r²SCAN+rVV10 force constants by finite differences in the DFT code (4 atoms): 309 s on 8 vCPUs (Intel Xeon).", "search for paths from an adatom's other sides with the learned potential PET-MAD and D3(BJ) (73 atoms): 1,851 s on 16 vCPUs (AMD EPYC 9755).", "relaxations with a learned potential, and not DFT (73 atoms): 1 s on one shared H100.", "r²SCAN+rVV10 rough relaxation of a proposed saddle across its mode in the DFT code, with the learned potential PET-MAD choosing the steps, 3 runs (73 atoms): 170 to 314 s each on 16 vCPUs (AMD EPYC 9755)."]}